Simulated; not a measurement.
{"formula": "LaPd7", "space_group": "Fm-3m", "property": "orbital make-up of the electronic states", "method": {"name": "r²SCAN, with Löwdin's projections of the states", "program": "our DFT code", "known_error": "In our tests on 61 crystals, our DFT code and VASP agreed within 0.05 eV on a centre and 1 point on a share nine times in ten, but another choice of orbitals often changes a share by 10 to 60% of itself, and typically moves a centre by 0.1 eV, or by 0.3 for an early metal's d and 0.7 for a metal's p."}, "notes": ["Our DFT code projects the states on free atoms' orbitals, made orthogonal by Löwdin's method, and our own script averages over energy, so counts and shares are approximate.", "A shell's centre is the mean energy of the middle 80% of its filled states, over all its element's atoms, and its marks are the means around their 10% and 90% points. Its count includes its share of the bonds, so a formally empty shell has one too.", "Energies are from the Fermi level, and states are counted down to −12 eV, or −17 for La 5d. A shell may have gaps between its marks, so its centre is a mean and needn't be a level. Weight in a distant band can pull a mark far out, and the centre too.", "Densities of states are of both spins, and are converged to about 5%, except beside narrow peaks and in dips. Those at the Fermi level are averaged over about 0.1 eV, so beside a steep edge they take in its tail.", "The rest of the states lies in shells that aren't named, such as most elements' outer s, or in no orbital, as between the atoms. Most metals' empty p shells aren't projected on, so their neighbours' counts and shares take in part of that weight.", "The d shell of La is wide enough to take in part of the neighbours' states, so its weight in the filled states and at the Fermi level can be too high.", "The f shell of La is empty in the free atom, so its count is mixed in from other states, and its weight in the filled states and at the Fermi level depends much on the projection."], "structure": {"cell": {"a": 8.097}, "sites": [["La", "4a", 0, 0, 0], ["Pd", "4b", 0.5, 0.5, 0.5], ["Pd", "24d", 0, 0.25, 0.25]], "relaxed_in": "r²SCAN", "starting_structure": "a calculated one from the Alexandria database"}, "values": {"filled_shells": {"La 5d": {"electrons_per_atom": 2.2, "centre_eV": -3.2, "lower_mark_eV": -4.5, "upper_mark_eV": -1.4}, "La 4f": {"electrons_per_atom": 0.3, "centre_eV": -2.26, "lower_mark_eV": -3.9, "upper_mark_eV": -1.1}, "Pd 4d": {"electrons_per_atom": 9.3, "centre_eV": -2.33, "lower_mark_eV": -4.1, "upper_mark_eV": -0.6}}, "states_at_the_fermi_level_per_eV_per_atom": 0.89, "mean_states_per_eV_per_atom_in_ranges_from_the_fermi_level": {"−1.5 to 0 eV": 1.62, "−0.3 to 0 eV": 1.6, "0 to 0.3 eV": 0.42, "0 to 1.5 eV": 0.29}, "shares_at_the_fermi_level_percent": {"Pd 4d": 91, "La 5d": 2, "the rest": 7}, "states_at_the_fermi_level_per_eV_per_atom_of_its_element": {"La 5d": 0.12, "La 4f": 0.014, "Pd 4d": 0.93}}, "ground_state": {"method": "r²SCAN", "program": "our DFT code", "energy_above_hull_meV_per_atom": 23, "magnetic_order": "none"}, "notes_on_the_results": {"notes": ["Within 1.5 eV of the Fermi level the density of states, per eV and atom and averaged over about 0.1 eV, is highest (2.03) at −1.20 eV. Within 1.5 eV of the Fermi level it is lowest (0.21) at +1.15 eV."]}, "run_times": {"this_property": ["Our DFT code, r²SCAN single point with density of states (8 atoms, 8×8×8 k-mesh, 14×14×14 k-mesh for the density of states): 25 s on 4 vCPUs (AMD EPYC)."]}}